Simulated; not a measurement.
{"formula": "CaYbInS4", "space_group": "Pnma", "property": "magnetic ground state among collinear orders", "method": {"name": "r²SCAN+rVV10", "program": "dft", "known_error": "On compounds of Ce, Yb and the actinides in our tests, it told rightly whether a magnet has a net moment or is an antiferromagnet in 29 of 41, and gave moments to 30 of 43 that have no magnetic order. Its competing phases and elements may have used any of our builds. Put on one zero, their energies agreed within 0.13 meV per atom in nine of ten, but about one magnetic run in fifty ended in another state."}, "notes": ["The moments are spins alone, and a site's is that within a sphere whose radius is about 0.4 of its atom's shortest bond.", "A label such as S1 counts that element's sites, in the structure's order.", "The values with spin–orbit coupling rest on a further run, with no atom moved and the spins started along c. All the others leave it out.", "r²SCAN binds trivalent Yb too weakly, by about 0.6 eV for each Yb atom beyond its usual error, and divalent YbCl₂ by 0.4, in our tests against measurement. It also puts Yb's filled 4f levels too high, which narrows the gap of a compound of divalent Yb or closes it.", "Beside the open 4f shell of trivalent Ce, Eu or Yb, the gap in r²SCAN+rVV10 usually opens at the 4f levels, and was 4 to 8 times too narrow in our tests on five oxides."], "caution": "Some of these results are doubtful; see the notes after them.", "values": {"magnetic_order": "antiferromagnetic", "kind_of_order_is_decided_in_this_method": true, "net_moment_μB_per_formula_unit": 0.0, "site_moments_μB": {"Yb": [0.76, -0.76], "S1": [0.04, -0.04], "S3": [0.03, -0.03]}, "with_spin_orbit": {"sizes_of_spin_moments_μB": {"Yb": 0.69}}, "without_it_on_the_same_k_points": {"sizes_of_spin_moments_μB": {"Yb": 0.76}}, "list_of_orders": [{"order": "the ground state's order (spins opposed in none of the Yb–Yb pairs at 3.98 Å, none at 6.57 Å and all at 7.54 Å)", "energy_meV_per_magnetic_atom": -3.2}, {"order": "spins opposed in half of the Yb–Yb pairs at 3.98 Å, none at 6.57 Å and all at 7.54 Å", "energy_meV_per_magnetic_atom": -2.1}, {"order": "spins opposed in none of the Yb–Yb pairs at 3.98 Å, none at 6.57 Å and half at 7.54 Å", "energy_meV_per_magnetic_atom": -2.0}, {"order": "spins opposed in half of the Yb–Yb pairs at 3.98 Å, all at 6.57 Å and half at 7.54 Å", "energy_meV_per_magnetic_atom": -1.9}, {"order": "spins opposed in all of the Yb–Yb pairs at 3.98 Å, none at 6.57 Å and all at 7.54 Å", "energy_meV_per_magnetic_atom": -0.2}, {"order": "parallel spins", "energy_meV_per_magnetic_atom": 0}]}, "structure": {"cell": {"a": 13.575, "b": 7.969, "c": 6.566}, "sites": [["Ca", "4c", 0.2307, 0.25, 0.4922], ["Yb", "4a", 0, 0, 0], ["In", "4c", 0.4076, 0.25, 0.9154], ["S", "4c", 0.0714, 0.25, 0.7621], ["S", "4c", 0.414, 0.25, 0.2834], ["S", "8d", 0.1641, 0.5083, 0.2344]], "relaxed_in": "r²SCAN+rVV10", "starting_structure": "a calculated one from the Materials Project"}, "ground_state": {"method": "r²SCAN+rVV10", "program": "dft", "energy_above_hull_meV_per_atom": 46}, "notes_on_the_results": {"notes": ["By their coarse meshes of k-points, the list's energies can be several meV off.", "Spins are parallel out to 6.57 Å, and opposed in all of the Yb–Yb pairs at 7.54 Å and in none at 7.68 Å. The spins form alternating (100) layers, 6.8 Å apart.", "This is the lowest state found from 13 collinear starts. The list's distances and energies, per Yb, are from rougher runs with fewer k-points, on the structure relaxed from parallel spins. With the full k-points, and relaxed only where that promised a gain, this state lies 3.1 meV per Yb below parallel spins. Relaxing this order promised next to no gain, so its structure is the one to which the parallel start relaxed. The list leaves out further states, from −1.9 up.", "The ground state's band edges weren't searched for again with spin–orbit coupling, so its gap with that may be too wide."]}}